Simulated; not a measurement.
{"formula": "GeTa2O6", "space_group": "Cc", "property": "Seebeck coefficient against doping and temperature", "of": {"carriers": "holes"}, "method": {"name": "Boltzmann equation at a constant relaxation time, on r²SCAN's bands with spin–orbit coupling", "program": "The DFT code and BoltzTraP2 26.3.1", "known_error": "In our only tests with gaps over 1 eV in r²SCAN, on three oxides and TiCoSb, whose gaps reach 2.2 eV, it fell short of all 14 measured coefficients, typically by a third. Our checks add no k-points between the lines that a note describes, so a value can occasionally be off by several times what they show, above all where many bands cross near an edge, as in a supercell."}, "notes": ["Each mass is that of one parabolic band with as many holes and the same conductivity or Seebeck coefficient.", "The values without an axis are for grains of all orientations side by side. In so low a symmetry the axes are the conductivity's principal ones, which are found anew at each doping and temperature.", "While one sign of carrier conducts, the coefficient depends on how the relaxation time changes with energy, and not on its length. The second set of values has scattering in proportion to the density of states, which in doped crystals missed measurements by more, nearly always falling short, and sometimes had the wrong sign.", "The highest power factor is sought among the dopings of 10¹⁷ to 10²¹ per cm³ that give the coefficient the carriers' own sign, and leave the Fermi level within 0.5 eV of the gap.", "Doping only moves the Fermi level in the static crystal's bands, which is crude at 10²¹ per cm³. Phonon drag and polarons are left out, and whether the crystal can be so doped or so heated isn't calculated.", "The remaining notes are on the crystal's structure and ground state.", "The gap in r²SCAN is typically 20 to 30% too narrow, by our tests."], "values": {"net_doping_per_cm3": [1e+18, 1e+19, 1e+20, 1e+21], "seebeck_coefficient_microvolt_per_K": {"300 K": [650, 451, 255, 79], "600 K": [719, 521, 323, 132], "900 K": [758, 560, 362, 167]}, "seebeck_coefficient_with_scattering_by_density_of_states_microvolt_per_K": {"300 K": [617, 419, 222, 38], "600 K": [685, 486, 288, 102], "900 K": [737, 539, 342, 156]}, "seebeck_coefficient_by_axis_microvolt_per_K": {"best conducting": {"300 K": [642, 444, 247, 72], "600 K": [713, 515, 317, 132], "900 K": [757, 559, 361, 171]}, "second": {"300 K": [663, 464, 268, 88], "600 K": [732, 534, 335, 133], "900 K": [758, 560, 360, 154]}, "third": {"300 K": [681, 482, 284, 97], "600 K": [733, 534, 335, 134], "900 K": [765, 566, 368, 170]}}, "conductivity_over_relaxation_time_1e18_per_ohm_m_s": {"300 K": [0.012, 0.12, 1.1, 9.2], "600 K": [0.0087, 0.087, 0.85, 7.1], "900 K": [0.0067, 0.067, 0.66, 5.7]}, "conductivity_over_relaxation_time_by_axis_1e18_per_ohm_m_s": {"best conducting": {"300 K": [0.025, 0.25, 2.5, 18], "600 K": [0.018, 0.18, 1.7, 14], "900 K": [0.013, 0.13, 1.3, 12]}, "second": {"300 K": [0.0065, 0.065, 0.64, 5.7], "600 K": [0.0054, 0.054, 0.53, 4.5], "900 K": [0.0043, 0.043, 0.42, 3.6]}, "third": {"300 K": [0.0033, 0.033, 0.33, 3.5], "600 K": [0.0029, 0.029, 0.29, 2.6], "900 K": [0.0024, 0.024, 0.23, 2.1]}}, "fermi_level_below_the_valence_band_top_eV": {"300 K": [-0.14, -0.08, -0.01, 0.08], "600 K": [-0.33, -0.21, -0.09, 0.05], "900 K": [-0.54, -0.36, -0.18, 0.02]}, "conductivity_mass_in_electron_masses": {"300 K": [2.4, 2.4, 2.5, 3.1], "600 K": [3.2, 3.2, 3.3, 4.0], "900 K": [4.2, 4.2, 4.3, 4.9]}, "seebeck_mass_in_electron_masses": {"300 K": [3.4, 3.3, 3.3, 2.7], "600 K": [2.9, 2.9, 2.8, 2.6], "900 K": [2.6, 2.6, 2.6, 2.4]}, "highest_power_factor_over_relaxation_time_1e10_W_per_m_K2_s": {"300 K": 9.0, "600 K": 14, "900 K": 16}, "doping_at_that_power_factor_per_cm3": {"300 K": 3e+20, "600 K": 5e+20, "900 K": 8e+20}, "seebeck_coefficient_at_that_power_factor_microvolt_per_K": {"300 K": 170, "600 K": 184, "900 K": 189}, "gap_of_these_bands_eV": 2.6}, "structure": {"cell": {"a": 16.9, "b": 4.856, "c": 5.547, "beta": 90.03}, "sites": [["Ge", "4a", 0, 0.1912, 0], ["Ta", "4a", 0.1637, 0.2474, 0.3718], ["Ta", "4a", 0.3268, 0.2544, 0.0341], ["O", "4a", 0.0618, 0.0775, 0.2991], ["O", "4a", 0.1348, 0.4578, 0.6354], ["O", "4a", 0.2103, 0.0627, 0.0495], ["O", "4a", 0.2738, 0.436, 0.3448], ["O", "4a", 0.3502, 0.044, 0.7607], ["O", "4a", 0.4235, 0.4244, 0.0804]], "relaxed_in": "r²SCAN", "starting_structure": "a guess, made by putting other elements into another crystal's structure, and relaxing or resizing it with learned potentials"}, "ground_state": {"method": "r²SCAN", "program": "dft", "energy_above_hull_meV_per_atom": 18, "magnetic_order": "none"}, "notes_on_the_results": {"notes": ["The bands have a gap of 2.60 eV, against a gap of 2.66 eV without spin–orbit coupling.", "Within 0.3 eV of their top, the valence bands have maxima at the zone-boundary point k = (1, 0, 0) (one valley). Here k is in the reciprocal axes of the conventional cell. Valleys with a barrier of under 15 meV between them count as one. Where two bands cross, the interpolation can make the crossing look like a valley.", "The sums count the calculated bands' states within 1.2 eV of the band edges, with BoltzTraP2's limit on the Fermi function's argument (fd._FD_XMAX) set to 60. For the second set, our script finds the mean squared velocity at each energy in bins of 0.005 meV, on up to eight randomly shifted k-meshes.", "BoltzTraP2 interpolated the bands from 1,247 k-points that symmetry leaves distinct, and misses further points near the edges by about 1 meV. The crystal's lattice planes lie up to 8.5 Å apart, so each k-point near a band edge was put on a line of 16 across the zone, at right angles to those planes. As a check, the sums were repeated with lines of half as many, and with a Fourier series that is smoother from one line to the next, each time with other random shifts. That changes the given tables of Seebeck coefficients and conductivities by 1% or less, with a coefficient's size taken as at least 86 μV/K and at most 500."]}, "run_times": {"this_property": ["r²SCAN+SOC single point with band energies, 7 runs (18 atoms, 36 k-points): from 61 s (bands at 57 k-points) to 4.1 min (bands at 206 k-points) on 16 vCPUs, summing to 16 min.", "BoltzTraP2, band interpolation and Boltzmann transport, 3 runs (18 atoms, 18 bands): from 22 s to 35 s (both of those: 1,247 irreducible k-points) on 4 vCPUs, summing to 85 s.", "BoltzTraP2, band interpolation and search for valleys (18 atoms, 18 bands, 221 irreducible k-points): 2 s on 4 vCPUs (AMD EPYC).", "Together these used 4.4 vCPU-hours."]}}